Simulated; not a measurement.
{"material": "Ir on InAlP₂(001)", "family": "semiconductors under one contact", "design": {"semiconductor": "InAlP2", "face": "(001)", "contact": "Ir"}, "name": "Ir on InAlP₂(001)", "semiconductor": "InAlP2", "semiconductor_face": "(001)", "contact": "Ir", "contact_structure": "fcc", "contact_space_group": "Fm-3m", "spin": "none, so any magnetic order is left out", "terminating_element": null, "segregated_element": null, "method": "Periodic cells of alternating semiconductor and contact, each with two interfaces and its own orientation of the contact, which takes the strain. The learned potential PET-MAD chose each cell's endings and arrangement. Our DFT code then relaxed all but the semiconductor's middle in r²SCAN (PAW, 480 eV). A barrier joins r²SCAN's Fermi level to the bulk's HSE06 band edges through the electrostatic potential in that middle, with spin–orbit coupling in the valence edge. It and the interface energy are means of the cell's two interfaces. The interface energy is against the bulk semiconductor and the strained contact, whose strain energy is the learned potential's, at the chemical potentials given, which are in the middle of any range that is left free, and against the pure element for any added atoms. That with no reservoir has each cell at the potentials that favour it least, of those that the two crystals allow with the difference between the two mixed elements held as given. A relaxation has settled once its forces are under 0.12 eV/Å and the next step promises under 0.03 eV, or once they are under 0.35 eV/Å and two steps have gained under 0.03 eV.", "check_against_measurements": {"summary": "The calculated electron barriers were compared with 84 published values, for cleanly laid metals and a few silicides on 16 semiconductors, and their difference between two semiconductors under one contact was 0.42 eV off (root mean square), or 0.38 eV without two partly finished cases. Diamond, SiC, GaN and ZnO were then set aside, as their barriers had been 0.6 to 1.2 eV off in separate checks of changing the contact, and on the other eleven it was 0.30 eV off, against 0.58 eV for predicting none, with barriers that were 0.16 eV too low on average, and nearly 0.4 eV on ZnS, ZnTe and CdTe. The difference between two contacts on one III–V crystal was worse than predicting none, and so was that between two nitrides or other such compounds on Si or Ge. On Ge, counting a later comparison, six of the seven contacts that were calculated under 0.35 eV measure 0.49 to 0.60. The ordered alloys, InAs, GaSb, AlSb, AlP, BP, BAs, BeTe, CdSe, the polar faces of CdS, compound contacts on any of these but Si and Ge, hole barriers, interface energies and the effect of changing the face are unchecked.", "properties": {"electron barrier": {"bar": "missed, with an error in a change of 0.42 eV, against a bar of 0.40 and 1.50 for predicting no change, once two partly finished cases are counted", "least_change_taken_as_resolved": "0.45 eV"}}, "failed": {"a barrier's change between two contacts on one III–V crystal": "an error in a change of 0.22 eV, against a bar of 0.40 and 0.17 for predicting no change", "a barrier's change between two nitrides or other such compounds on Si or Ge": "an error in a change of 0.36 eV, against a bar of 0.40 and 0.26 for predicting no change"}}, "notes": ["every interface is clean and at 0 K; the search lets the outer 3 to 4 Å of each crystal mix, which for a reactive metal can take up most or all of the contact, as that may be only 11 Å thick", "the search is short and can miss the lowest arrangement, and the barriers have no image lowering or band bending", "the k-mesh is shifted to leave out the zone's centre, so states at a band's very edge aren't sampled; a negative barrier means that the Fermi level lies in the band, and its size is rough", "VASP supplied the band edges' small steps from the k-mesh to the true extrema, and the spin–orbit shift", "the two mixed elements' chemical potentials differ as the energies of formation of InP and AlP do, or as nearly as the contact allows", "InAlP₂ is an ordered crystal, which stands for the alloy with equal parts"], "caution": "Some of these results are doubtful; see the notes after them.", "electron_barrier_eV": 1.28, "hole_barrier_eV": 0.95, "hse06_band_gap_eV": 2.23, "interface_energy_J_per_m2": 0.63, "interface_energy_with_no_reservoir_J_per_m2": 0.79, "values_are": "means over the cells", "cells_without_a_result": 0, "barrier_standard_error_eV": 0.07, "barrier_standard_error_is": "from the 0.14 eV by which such a contact's cells usually scatter", "chemical_potentials_against_the_elements_eV": {"In": -0.36, "Al": -1.1, "P": -0.36, "Ir": 0.0}, "cells": [{"contact_face": "(100)", "contact_strains_percent": [-1.6, -1.6], "area_angstrom2": 64.4, "formula": "Al16In16Ir59P36", "electron_barrier_eV": 1.35, "hole_barrier_eV": 0.88, "interface_energy_J_per_m2": 0.44, "k_mesh": [4, 4, 1], "largest_force_eV_per_angstrom": 0.113, "relaxation_settled": true, "thickest_mixed_layer_angstrom": 0.7, "contact_atoms": 59, "contact_atoms_over_3.6_angstrom_from_the_semiconductors": 27, "structure_from_the_learned_potential": {"lattice_angstrom": [[8.024, 0.0, 0.0], [0.0, 8.024, 0.0], [-0.837, -1.235, 36.749]], "species": ["Ir", "Ir", "Ir", "Ir", "Ir", "Ir", "Ir", "Ir", "Ir", "P", "Ir", "Ir", "Ir", "P", "P", "Ir", "Ir", "Ir", "Ir", "P", "In", "In", "In", "In", "P", "P", "P", "P", "Al", "Al", "Al", "Al", "P", "P", "P", "P", "In", "In", "In", "In", "P", "P", "P", "P", "Al", "Al", "Al", "Al", "P", "P", "P", "P", "In", "In", "In", "In", "P", "P", "P", "P", "Al", "Al", "Al", "Al", "P", "P", "P", "P", "In", "In", "In", "In", "P", "P", "P", "P", "Al", "Al", "Al", "Al", "P", "Ir", "Ir", "Ir", "Ir", "P", "Ir", "Ir", "Ir", "P", "P", "Ir", "Ir", "Ir", "Ir", "Ir", "Ir", "Ir", "Ir", "Ir", "Ir", "Ir", "Ir", "Ir", "Ir", "Ir", "Ir", "Ir", "Ir", "Ir", "Ir", "Ir", "Ir", "Ir", "Ir", "Ir", "Ir", "Ir", "Ir", "Ir", "Ir", "Ir", "Ir", "Ir", "Ir", "Ir", "Ir"], "cartesian_positions_angstrom": [[8.031, 4.484, -14.564], [5.367, 1.722, -14.509], [5.379, 7.113, -14.52], [2.672, 1.722, -14.511], [2.661, 7.113, -14.523], [2.71, 4.42, -14.51], [5.327, 4.416, -14.507], [8.032, 7.154, -14.449], [8.034, 1.911, -14.059], [4.02, 1.43, -12.584], [1.405, 5.648, -12.56], [6.632, 5.649, -12.559], [4.019, 6.141, -12.541], [8.03, 0.266, -12.464], [0.008, 3.742, -12.284], [5.835, 2.978, -12.189], [2.203, 2.978, -12.19], [2.217, 0.127, -11.891], [5.82, 0.127, -11.89], [4.019, 4.147, -11.498], [1.992, 6.336, -9.932], [6.021, 6.332, -9.933], [2.006, 1.785, -9.77], [6.021, 1.786, -9.769], [4.009, 6.039, -8.352], [8.021, 6.041, -8.334], [0.003, 1.996, -8.24], [4.014, 1.998, -8.229], [4.014, 4.044, -7.022], [0.003, 4.043, -7.011], [4.014, 8.006, -6.978], [0.002, 8.007, -6.964], [6.019, -0.009, -5.681], [6.02, 4.021, -5.708], [2.01, -0.009, -5.681], [2.009, 4.021, -5.707], [6.018, 6.018, -4.14], [6.018, 2.006, -4.14], [2.006, 6.018, -4.14], [2.006, 2.006, -4.14], [0.0, 6.018, -2.588], [0.0, 2.006, -2.588], [4.012, 6.018, -2.588], [4.012, 2.006, -2.588], [0.0, 0.0, -1.294], [8.024, 4.012, -1.294], [4.012, 8.024, -1.294], [4.012, 4.012, -1.294], [6.018, 0.0, 0.0], [6.018, 4.012, 0.0], [2.006, 0.0, 0.0], [2.006, 4.012, 0.0], [6.018, 6.018, 1.552], [6.018, 2.006, 1.552], [2.006, 6.018, 1.552], [2.006, 2.006, 1.552], [0.0, 6.018, 3.104], [0.0, 2.006, 3.104], [4.012, 6.018, 3.104], [4.012, 2.006, 3.104], [0.0, 0.0, 4.398], [8.024, 4.012, 4.398], [4.012, 8.024, 4.398], [4.012, 4.012, 4.398], [6.022, 0.019, 5.676], [6.026, 3.991, 5.662], [1.999, -0.008, 5.716], [1.998, 3.996, 5.711], [6.015, 6.009, 7.172], [6.064, 2.015, 7.253], [1.976, 6.002, 7.28], [1.985, 1.996, 7.298], [4.04, 5.995, 8.75], [4.041, 2.034, 8.77], [7.959, 5.982, 8.788], [0.003, 1.973, 8.917], [4.333, -0.006, 10.004], [4.288, 4.027, 10.12], [7.632, 4.027, 10.181], [7.647, 7.934, 10.183], [2.26, 6.148, 11.923], [5.913, 0.022, 11.922], [5.923, 3.799, 11.937], [3.106, 0.289, 12.156], [7.782, 1.933, 12.219], [1.969, 2.262, 12.357], [3.247, 4.225, 12.442], [0.483, 4.507, 12.511], [0.471, 7.377, 12.528], [4.755, 1.897, 12.582], [5.745, 5.931, 12.61], [1.877, 5.881, 14.416], [7.199, 5.896, 14.431], [4.545, 0.468, 14.473], [4.559, 3.177, 14.507], [7.192, 0.556, 14.491], [7.197, 3.209, 14.501], [1.868, 3.158, 14.54], [4.499, 5.838, 14.509], [1.853, 0.535, 14.57], [5.876, 7.214, 16.386], [5.876, 4.537, 16.402], [5.86, 1.857, 16.417], [3.177, 7.197, 16.414], [3.166, 4.543, 16.474], [3.195, 1.869, 16.431], [0.509, 7.197, 16.411], [0.505, 4.536, 16.428], [0.503, 1.865, 16.428], [4.518, 5.894, 18.37], [4.52, 3.195, 18.404], [4.525, 0.519, 18.371], [1.823, 5.888, 18.375], [1.844, 3.176, 18.394], [1.844, 0.519, 18.358], [7.183, 5.882, 18.388], [7.184, 3.211, 18.359], [7.193, 0.528, 18.387], [3.181, 4.537, 20.32], [3.178, 1.849, 20.341], [3.18, 7.208, 20.334], [0.515, 4.544, 20.297], [0.489, 1.862, 20.353], [0.486, 7.224, 20.354], [5.85, 4.55, 20.307], [5.873, 1.865, 20.346], [5.874, 7.224, 20.356]]}, "structure_relaxed_in_r2scan": {"lattice_angstrom": [[8.024, 0.0, 0.0], [0.0, 8.024, 0.0], [-0.856, -1.209, 36.813]], "species": ["Ir", "Ir", "Ir", "Ir", "Ir", "Ir", "Ir", "Ir", "Ir", "P", "Ir", "Ir", "Ir", "P", "P", "Ir", "Ir", "Ir", "Ir", "P", "In", "In", "In", "In", "P", "P", "P", "P", "Al", "Al", "Al", "Al", "P", "P", "P", "P", "In", "In", "In", "In", "P", "P", "P", "P", "Al", "Al", "Al", "Al", "P", "P", "P", "P", "In", "In", "In", "In", "P", "P", "P", "P", "Al", "Al", "Al", "Al", "P", "P", "P", "P", "In", "In", "In", "In", "P", "P", "P", "P", "Al", "Al", "Al", "Al", "P", "Ir", "Ir", "Ir", "Ir", "P", "Ir", "Ir", "Ir", "P", "P", "Ir", "Ir", "Ir", "Ir", "Ir", "Ir", "Ir", "Ir", "Ir", "Ir", "Ir", "Ir", "Ir", "Ir", "Ir", "Ir", "Ir", "Ir", "Ir", "Ir", "Ir", "Ir", "Ir", "Ir", "Ir", "Ir", "Ir", "Ir", "Ir", "Ir", "Ir", "Ir", "Ir", "Ir", "Ir", "Ir"], "cartesian_positions_angstrom": [[8.028, 4.516, -14.562], [5.352, 1.76, -14.535], [5.37, 7.151, -14.552], [2.686, 1.762, -14.533], [2.653, 7.146, -14.553], [2.708, 4.459, -14.518], [5.325, 4.46, -14.525], [8.023, 7.24, -14.501], [8.031, 1.94, -14.06], [4.016, 1.461, -12.597], [1.379, 5.694, -12.584], [6.645, 5.696, -12.59], [4.013, 6.11, -12.602], [8.026, 0.286, -12.489], [0.002, 3.762, -12.326], [5.845, 3.003, -12.178], [2.176, 2.998, -12.171], [2.218, 0.175, -11.913], [5.812, 0.17, -11.911], [4.01, 4.146, -11.556], [2.01, 6.344, -9.964], [6.013, 6.344, -9.961], [2.002, 1.797, -9.762], [6.025, 1.801, -9.769], [4.011, 6.024, -8.369], [8.024, 6.04, -8.372], [-0.0, 1.997, -8.242], [4.015, 1.982, -8.227], [4.012, 4.032, -7.014], [0.001, 4.05, -7.018], [4.012, 7.989, -6.977], [-0.001, 7.994, -6.978], [6.018, -0.01, -5.682], [6.02, 4.024, -5.706], [2.004, -0.01, -5.682], [2.005, 4.023, -5.706], [6.018, 6.018, -4.14], [6.018, 2.006, -4.14], [2.006, 6.018, -4.14], [2.006, 2.006, -4.14], [0.0, 6.018, -2.588], [0.0, 2.006, -2.588], [4.012, 6.018, -2.588], [4.012, 2.006, -2.588], [0.0, 0.0, -1.294], [8.024, 4.012, -1.294], [4.012, 8.024, -1.294], [4.012, 4.012, -1.294], [6.018, 0.0, 0.0], [6.018, 4.012, 0.0], [2.006, 0.0, 0.0], [2.006, 4.012, 0.0], [6.018, 6.018, 1.552], [6.018, 2.006, 1.552], [2.006, 6.018, 1.552], [2.006, 2.006, 1.552], [0.0, 6.018, 3.104], [0.0, 2.006, 3.104], [4.012, 6.018, 3.104], [4.012, 2.006, 3.104], [0.0, 0.0, 4.398], [8.024, 4.012, 4.398], [4.012, 8.024, 4.398], [4.012, 4.012, 4.398], [6.031, 0.021, 5.683], [6.034, 3.99, 5.679], [1.991, 0.005, 5.726], [1.989, 3.993, 5.723], [6.04, 6.014, 7.177], [6.072, 2.008, 7.264], [1.977, 6.008, 7.265], [1.977, 1.999, 7.32], [4.045, 5.993, 8.724], [4.048, 2.002, 8.751], [7.975, 6.006, 8.823], [-0.014, 1.995, 8.998], [4.288, -0.035, 9.995], [4.276, 4.013, 10.042], [7.624, 4.072, 10.211], [7.624, 7.933, 10.212], [2.293, 6.086, 12.157], [5.849, 0.06, 11.922], [5.87, 3.873, 11.932], [3.107, 0.243, 12.15], [7.731, 1.972, 11.948], [1.84, 2.125, 12.455], [3.171, 3.997, 12.264], [0.468, 4.56, 12.541], [0.443, 7.4, 12.546], [4.73, 1.965, 12.54], [5.713, 5.98, 12.636], [1.849, 5.949, 14.489], [7.148, 5.952, 14.447], [4.519, 0.568, 14.483], [4.539, 3.267, 14.483], [7.18, 0.614, 14.494], [7.184, 3.253, 14.478], [1.822, 3.236, 14.541], [4.488, 5.93, 14.572], [1.822, 0.614, 14.554], [5.854, 7.294, 16.431], [5.857, 4.598, 16.432], [5.831, 1.939, 16.417], [3.15, 7.279, 16.445], [3.154, 4.608, 16.486], [3.164, 1.94, 16.438], [0.488, 7.275, 16.45], [0.483, 4.609, 16.462], [0.476, 1.943, 16.442], [4.51, 5.95, 18.384], [4.495, 3.253, 18.419], [4.505, 0.589, 18.402], [1.812, 5.947, 18.4], [1.826, 3.24, 18.411], [1.818, 0.593, 18.39], [7.174, 5.943, 18.411], [7.163, 3.266, 18.402], [7.172, 0.599, 18.394], [3.159, 4.594, 20.349], [3.159, 1.919, 20.37], [3.16, 7.264, 20.356], [0.489, 4.61, 20.333], [0.475, 1.928, 20.396], [0.475, 7.283, 20.366], [5.836, 4.615, 20.343], [5.85, 1.932, 20.378], [5.848, 7.286, 20.366]]}}, {"contact_face": "(110)", "contact_strains_percent": [4.3, -1.6], "area_angstrom2": 64.4, "formula": "Al16In16Ir60P38", "electron_barrier_eV": 1.34, "hole_barrier_eV": 0.89, "interface_energy_J_per_m2": 0.41, "rough_electron_barriers_at_the_semiconductors_upper_and_lower_faces_from_the_field_in_its_middle_eV": [1.44, 1.24], "k_mesh": [4, 4, 1], "largest_force_eV_per_angstrom": 0.094, "relaxation_settled": true, "thickest_mixed_layer_angstrom": 2.4, "contact_atoms": 60, "contact_atoms_over_3.6_angstrom_from_the_semiconductors": 29, "structure_from_the_learned_potential": {"lattice_angstrom": [[8.024, 0.0, 0.0], [0.0, 8.024, 0.0], [-0.44, 3.708, 37.661]], "species": ["Ir", "Ir", "Ir", "Ir", "Ir", "Ir", "P", "Ir", "Ir", "Ir", "Ir", "Ir", "P", "Ir", "Ir", "Ir", "P", "Ir", "Ir", "P", "P", "P", "In", "In", "In", "In", "P", "P", "P", "P", "Al", "Al", "Al", "Al", "P", "P", "P", "P", "In", "In", "In", "In", "P", "P", "P", "P", "Al", "Al", "Al", "Al", "P", "P", "P", "P", "In", "In", "In", "In", "P", "P", "P", "P", "Al", "Al", "Al", "Al", "P", "P", "P", "P", "In", "In", "In", "In", "P", "P", "P", "P", "Al", "Al", "Al", "Al", "P", "Ir", "Ir", "P", "P", "P", "Ir", "Ir", "Ir", "Ir", "Ir", "Ir", "Ir", "Ir", "Ir", "Ir", "Ir", "Ir", "Ir", "Ir", "Ir", "Ir", "Ir", "Ir", "Ir", "Ir", "Ir", "Ir", "Ir", "Ir", "Ir", "Ir", "Ir", "Ir", "Ir", "Ir", "Ir", "Ir", "Ir", "Ir", "Ir", "Ir", "Ir", "Ir", "Ir", "Ir", "Ir", "Ir"], "cartesian_positions_angstrom": [[6.471, 4.072, -15.279], [2.392, 4.074, -15.277], [6.57, 1.369, -15.346], [2.423, 1.458, -15.22], [2.496, 6.741, -15.13], [6.477, 6.743, -15.149], [4.491, 5.845, -14.205], [0.491, 5.42, -13.92], [0.4, 8.059, -13.874], [4.494, 8.308, -13.944], [0.328, 2.736, -13.792], [4.37, 3.358, -13.57], [6.188, 1.975, -13.148], [2.407, 1.41, -12.468], [5.949, 5.367, -12.394], [2.141, 6.729, -12.262], [7.9, 4.229, -12.08], [2.185, 4.05, -11.944], [6.299, 0.096, -11.825], [3.986, -0.066, -11.704], [0.59, 0.171, -11.566], [4.48, 3.932, -11.374], [1.969, 2.272, -9.896], [5.852, 1.983, -9.919], [2.084, 5.759, -9.808], [6.113, 6.25, -9.839], [7.951, 2.085, -8.367], [4.092, 5.995, -8.275], [0.068, 6.021, -8.27], [3.923, 1.974, -8.251], [0.013, 0.053, -7.041], [3.985, 8.0, -6.978], [4.042, 3.992, -6.982], [8.019, 4.023, -6.981], [6.026, 0.004, -5.718], [6.03, 4.007, -5.676], [1.985, 0.002, -5.689], [2.019, 4.012, -5.699], [6.018, 6.018, -4.14], [6.018, 2.006, -4.14], [2.006, 6.018, -4.14], [2.006, 2.006, -4.14], [0.0, 6.018, -2.588], [0.0, 2.006, -2.588], [4.012, 6.018, -2.588], [4.012, 2.006, -2.588], [0.0, 0.0, -1.294], [8.024, 4.012, -1.294], [4.012, 8.024, -1.294], [4.012, 4.012, -1.294], [6.018, 0.0, 0.0], [6.018, 4.012, 0.0], [2.006, 0.0, 0.0], [2.006, 4.012, 0.0], [6.018, 6.018, 1.552], [6.018, 2.006, 1.552], [2.006, 6.018, 1.552], [2.006, 2.006, 1.552], [0.0, 6.018, 3.104], [0.0, 2.006, 3.104], [4.012, 6.018, 3.104], [4.012, 2.006, 3.104], [0.0, 0.0, 4.398], [8.024, 4.012, 4.398], [4.012, 8.024, 4.398], [4.012, 4.012, 4.398], [6.019, -0.023, 5.668], [6.018, 4.009, 5.683], [2.006, -0.053, 5.716], [2.006, 4.062, 5.691], [1.994, 2.023, 7.167], [6.014, 1.977, 7.209], [6.024, 6.018, 7.247], [2.002, 5.994, 7.378], [0.013, 2.006, 8.726], [3.984, 2.01, 8.712], [7.949, 5.995, 8.898], [4.088, 5.992, 8.882], [4.333, 3.91, 10.132], [0.162, 0.068, 10.143], [7.696, 3.908, 10.149], [3.871, 0.065, 10.128], [5.967, 1.187, 11.291], [2.019, 7.871, 11.692], [6.01, 3.437, 11.905], [2.002, 5.568, 11.921], [1.996, 2.07, 12.116], [6.022, 5.811, 12.063], [3.441, 3.835, 12.46], [0.556, 3.825, 12.492], [4.23, 1.138, 12.796], [7.753, 1.119, 12.706], [4.03, 6.511, 13.017], [8.025, 6.516, 13.001], [6.039, 5.007, 14.229], [6.032, 7.803, 14.361], [2.022, 5.184, 14.398], [2.029, 2.482, 14.413], [6.038, 2.398, 14.413], [2.029, 7.861, 14.392], [4.041, 1.152, 15.673], [4.024, 3.807, 15.64], [8.047, 3.802, 15.638], [4.02, 6.485, 15.715], [8.036, 1.148, 15.66], [8.054, 6.492, 15.696], [6.035, 2.476, 17.073], [2.018, 2.456, 17.094], [6.036, 5.144, 16.966], [2.019, 5.137, 17.067], [6.044, 7.816, 17.031], [2.024, 7.82, 17.05], [4.027, 3.803, 18.35], [8.037, 3.799, 18.341], [4.029, 6.471, 18.39], [8.036, 6.476, 18.369], [4.03, 1.123, 18.347], [8.041, 1.125, 18.369], [2.031, 5.152, 19.743], [6.036, 5.154, 19.661], [2.027, 7.828, 19.73], [6.005, 7.824, 19.71], [2.029, 2.471, 19.761], [6.03, 2.478, 19.759], [8.039, 6.475, 21.059], [3.991, 6.469, 21.154], [8.03, 1.144, 21.048], [4.016, 1.11, 21.103], [8.095, 3.817, 21.009], [4.04, 3.816, 21.025]]}, "structure_relaxed_in_r2scan": {"lattice_angstrom": [[8.024, 0.0, 0.0], [0.0, 8.024, 0.0], [-0.466, 3.769, 37.611]], "species": ["Ir", "Ir", "Ir", "Ir", "Ir", "Ir", "P", "Ir", "Ir", "Ir", "Ir", "Ir", "P", "Ir", "Ir", "Ir", "P", "Ir", "Ir", "P", "P", "P", "In", "In", "In", "In", "P", "P", "P", "P", "Al", "Al", "Al", "Al", "P", "P", "P", "P", "In", "In", "In", "In", "P", "P", "P", "P", "Al", "Al", "Al", "Al", "P", "P", "P", "P", "In", "In", "In", "In", "P", "P", "P", "P", "Al", "Al", "Al", "Al", "P", "P", "P", "P", "In", "In", "In", "In", "P", "P", "P", "P", "Al", "Al", "Al", "Al", "P", "Ir", "Ir", "P", "P", "P", "Ir", "Ir", "Ir", "Ir", "Ir", "Ir", "Ir", "Ir", "Ir", "Ir", "Ir", "Ir", "Ir", "Ir", "Ir", "Ir", "Ir", "Ir", "Ir", "Ir", "Ir", "Ir", "Ir", "Ir", "Ir", "Ir", "Ir", "Ir", "Ir", "Ir", "Ir", "Ir", "Ir", "Ir", "Ir", "Ir", "Ir", "Ir", "Ir", "Ir", "Ir", "Ir"], "cartesian_positions_angstrom": [[6.51, 4.027, -15.274], [2.412, 4.045, -15.249], [6.529, 1.321, -15.309], [2.436, 1.413, -15.228], [2.468, 6.718, -15.176], [6.495, 6.701, -15.141], [4.478, 5.8, -14.221], [0.494, 5.373, -13.889], [0.41, 8.034, -13.875], [4.465, 8.201, -13.9], [0.346, 2.723, -13.763], [4.421, 3.33, -13.601], [6.218, 1.951, -13.142], [2.403, 1.406, -12.482], [5.94, 5.353, -12.392], [2.237, 6.731, -12.328], [7.869, 4.194, -12.028], [2.182, 4.04, -11.999], [6.325, 0.071, -11.82], [3.994, -0.002, -11.621], [0.639, 0.12, -11.576], [4.479, 3.904, -11.407], [1.98, 2.282, -9.909], [5.871, 1.968, -9.919], [2.096, 5.748, -9.856], [6.095, 6.218, -9.837], [7.962, 2.076, -8.377], [4.073, 5.99, -8.281], [0.076, 6.013, -8.309], [3.932, 1.971, -8.263], [0.007, 0.042, -7.048], [3.978, 7.998, -6.978], [4.038, 3.982, -6.979], [8.021, 4.018, -6.991], [6.022, 0.002, -5.719], [6.031, 4.009, -5.681], [1.978, 0.001, -5.692], [2.014, 4.012, -5.697], [6.018, 6.018, -4.14], [6.018, 2.006, -4.14], [2.006, 6.018, -4.14], [2.006, 2.006, -4.14], [0.0, 6.018, -2.588], [0.0, 2.006, -2.588], [4.012, 6.018, -2.588], [4.012, 2.006, -2.588], [0.0, 0.0, -1.294], [8.024, 4.012, -1.294], [4.012, 8.024, -1.294], [4.012, 4.012, -1.294], [6.018, 0.0, 0.0], [6.018, 4.012, 0.0], [2.006, 0.0, 0.0], [2.006, 4.012, 0.0], [6.018, 6.018, 1.552], [6.018, 2.006, 1.552], [2.006, 6.018, 1.552], [2.006, 2.006, 1.552], [0.0, 6.018, 3.104], [0.0, 2.006, 3.104], [4.012, 6.018, 3.104], [4.012, 2.006, 3.104], [0.0, 0.0, 4.398], [8.024, 4.012, 4.398], [4.012, 8.024, 4.398], [4.012, 4.012, 4.398], [6.018, -0.013, 5.688], [6.018, 4.007, 5.691], [2.006, -0.043, 5.719], [2.005, 4.048, 5.71], [2.004, 2.009, 7.2], [6.019, 1.99, 7.232], [6.024, 6.012, 7.245], [2.008, 6.007, 7.36], [0.013, 2.0, 8.762], [3.997, 2.006, 8.759], [7.965, 6.012, 8.885], [4.08, 6.008, 8.88], [4.314, 3.938, 10.135], [0.096, 0.05, 10.166], [7.737, 3.938, 10.13], [3.921, 0.049, 10.15], [5.988, 1.274, 11.405], [2.015, 7.923, 11.682], [6.033, 3.573, 11.874], [2.015, 5.559, 11.924], [2.014, 2.15, 12.073], [6.015, 5.906, 12.04], [3.519, 3.833, 12.528], [0.515, 3.831, 12.534], [4.186, 1.174, 12.841], [7.819, 1.173, 12.784], [4.003, 6.52, 12.977], [8.038, 6.525, 12.954], [6.026, 5.083, 14.238], [6.019, 7.843, 14.341], [2.003, 5.214, 14.386], [2.0, 2.486, 14.399], [6.018, 2.441, 14.389], [2.007, 7.87, 14.378], [4.037, 1.164, 15.65], [3.994, 3.83, 15.625], [8.046, 3.833, 15.625], [4.014, 6.507, 15.676], [8.014, 1.163, 15.655], [8.019, 6.511, 15.666], [6.021, 2.508, 17.033], [2.007, 2.472, 17.06], [6.014, 5.164, 16.964], [2.009, 5.158, 17.052], [6.024, 7.843, 17.027], [2.0, 7.837, 17.013], [4.015, 3.822, 18.322], [8.022, 3.82, 18.32], [4.008, 6.498, 18.359], [8.019, 6.49, 18.345], [4.008, 1.15, 18.324], [8.028, 1.152, 18.349], [2.011, 5.172, 19.72], [6.021, 5.178, 19.65], [2.009, 7.843, 19.698], [6.009, 7.845, 19.694], [2.009, 2.49, 19.727], [6.016, 2.503, 19.714], [8.035, 6.499, 21.023], [3.986, 6.489, 21.111], [8.015, 1.161, 21.023], [4.002, 1.136, 21.078], [8.058, 3.844, 20.988], [4.019, 3.846, 21.002]]}}, {"contact_face": "(110)", "contact_strains_percent": [4.3, -1.6], "area_angstrom2": 64.4, "formula": "Al16In17Ir57P36", "electron_barrier_eV": 1.35, "hole_barrier_eV": 0.89, "interface_energy_J_per_m2": 0.79, "k_mesh": [6, 2, 1], "largest_force_eV_per_angstrom": 0.077, "relaxation_settled": true, "thickest_mixed_layer_angstrom": 1.8, "contact_atoms": 57, "contact_atoms_over_3.6_angstrom_from_the_semiconductors": 27, "structure_from_the_learned_potential": {"lattice_angstrom": [[4.012, 4.012, 0.0], [-8.024, 8.024, 0.0], [3.379, -3.777, 37.004]], "species": ["Ir", "Ir", "Ir", "Ir", "Ir", "Ir", "Ir", "Ir", "Ir", "Ir", "P", "Ir", "Ir", "P", "Ir", "P", "Ir", "Ir", "Ir", "In", "P", "In", "In", "In", "In", "P", "P", "P", "P", "Al", "Al", "Al", "Al", "P", "P", "P", "P", "In", "In", "In", "In", "P", "P", "P", "P", "Al", "Al", "Al", "Al", "P", "P", "P", "P", "In", "In", "In", "In", "P", "P", "P", "P", "Al", "Al", "Al", "Al", "P", "P", "P", "P", "In", "In", "In", "In", "P", "P", "P", "P", "Al", "Al", "P", "Al", "Al", "P", "Ir", "P", "Ir", "Ir", "Ir", "Ir", "P", "Ir", "Ir", "Ir", "Ir", "Ir", "Ir", "Ir", "Ir", "Ir", "Ir", "Ir", "Ir", "Ir", "Ir", "Ir", "Ir", "Ir", "Ir", "Ir", "Ir", "Ir", "Ir", "Ir", "Ir", "Ir", "Ir", "Ir", "Ir", "Ir", "Ir", "Ir", "Ir", "Ir", "Ir", "Ir", "Ir"], "cartesian_positions_angstrom": [[-3.636, 6.477, -15.484], [-4.279, 11.186, -15.475], [-1.682, 8.5, -15.48], [-6.294, 9.151, -15.435], [1.057, 5.8, -15.42], [-0.978, 3.793, -15.347], [-3.404, 4.216, -14.165], [-0.588, 1.418, -14.091], [1.39, 3.384, -14.055], [-1.446, 6.133, -13.958], [-2.503, 9.458, -13.61], [-4.744, 9.556, -13.272], [-6.707, 7.688, -13.209], [-0.437, 4.185, -12.926], [1.158, 5.824, -12.68], [-0.446, 7.492, -12.22], [-4.72, 5.89, -12.207], [-2.734, 7.766, -11.956], [-2.353, 4.426, -11.776], [2.973, 3.893, -11.767], [-5.159, 8.104, -11.5], [-2.071, 2.45, -10.009], [-2.036, 9.48, -9.878], [-5.911, 10.028, -9.814], [-2.113, 6.001, -9.716], [-0.035, 2.02, -8.434], [0.027, 6.083, -8.312], [-3.935, 10.013, -8.234], [-4.124, 5.994, -8.184], [0.031, 4.033, -7.072], [0.002, 0.04, -7.041], [0.013, 8.016, -6.93], [-4.048, 8.016, -6.943], [-2.018, 8.008, -5.668], [-6.056, 8.045, -5.681], [2.013, 4.013, -5.729], [-1.953, 4.006, -5.7], [-2.006, 6.018, -4.14], [-2.006, 10.03, -4.14], [2.006, 2.006, -4.14], [2.006, 6.018, -4.14], [0.0, 6.018, -2.588], [-4.012, 6.018, -2.588], [-4.012, 10.03, -2.588], [0.0, 2.006, -2.588], [0.0, 8.024, -1.294], [-4.012, 8.024, -1.294], [0.0, 0.0, -1.294], [0.0, 4.012, -1.294], [-2.006, 8.024, 0.0], [-6.018, 8.024, 0.0], [2.006, 4.012, 0.0], [-2.006, 4.012, 0.0], [-2.006, 6.018, 1.552], [-2.006, 10.03, 1.552], [2.006, 2.006, 1.552], [2.006, 6.018, 1.552], [0.0, 6.018, 3.104], [-4.012, 6.018, 3.104], [-4.012, 10.03, 3.104], [0.0, 2.006, 3.104], [0.0, 8.024, 4.398], [-4.012, 8.024, 4.398], [0.0, 0.0, 4.398], [0.0, 4.012, 4.398], [-2.013, 8.011, 5.75], [-6.006, 7.988, 5.689], [2.006, 3.921, 5.689], [-2.011, 4.106, 5.63], [-1.961, 2.043, 7.028], [-2.122, 5.988, 7.355], [-6.009, 6.03, 7.326], [-6.031, 9.922, 7.326], [0.087, 6.198, 8.567], [-0.127, 1.918, 8.706], [-4.003, 10.191, 8.839], [-4.069, 5.914, 8.986], [3.047, 4.005, 10.023], [0.009, 7.913, 10.203], [0.929, 5.293, 10.368], [-0.187, 2.786, 10.884], [-3.802, 9.296, 11.031], [-6.035, 8.27, 11.03], [-4.226, 6.784, 11.178], [-1.923, 6.819, 11.357], [-2.558, 2.926, 11.976], [-0.619, 4.983, 12.054], [2.132, 2.366, 12.064], [0.071, 0.394, 12.188], [-1.546, 9.494, 12.526], [-2.944, 5.391, 13.366], [-5.487, 8.049, 13.409], [-0.938, 7.435, 13.401], [-3.57, 10.056, 13.453], [1.698, 4.672, 13.478], [-0.275, 2.689, 13.5], [-2.614, 3.055, 14.783], [-0.632, 5.022, 14.832], [2.062, 2.351, 14.832], [-5.243, 5.754, 14.834], [-3.265, 7.716, 14.814], [0.036, 0.349, 14.864], [1.715, 4.711, 16.129], [-3.613, 10.051, 16.189], [-0.926, 7.388, 16.173], [-0.279, 2.688, 16.19], [-5.615, 8.041, 16.18], [-2.943, 5.375, 16.15], [2.076, 2.366, 17.524], [-3.272, 7.713, 17.518], [-0.6, 5.048, 17.53], [0.066, 0.362, 17.521], [-5.287, 5.712, 17.559], [-2.599, 3.031, 17.53], [-5.613, 8.05, 18.874], [-2.959, 5.37, 18.868], [-0.254, 2.69, 18.86], [-3.638, 10.064, 18.901], [-0.944, 7.393, 18.863], [1.742, 4.695, 18.835], [-5.29, 5.741, 20.232], [-2.589, 3.036, 20.218], [0.071, 0.333, 20.211], [-3.277, 7.716, 20.198], [-0.608, 5.051, 20.228], [2.081, 2.358, 20.251]]}, "structure_relaxed_in_r2scan": {"lattice_angstrom": [[4.012, 4.012, 0.0], [-8.024, 8.024, 0.0], [3.404, -3.784, 36.967]], "species": ["Ir", "Ir", "Ir", "Ir", "Ir", "Ir", "Ir", "Ir", "Ir", "Ir", "P", "Ir", "Ir", "P", "Ir", "P", "Ir", "Ir", "Ir", "In", "P", "In", "In", "In", "In", "P", "P", "P", "P", "Al", "Al", "Al", "Al", "P", "P", "P", "P", "In", "In", "In", "In", "P", "P", "P", "P", "Al", "Al", "Al", "Al", "P", "P", "P", "P", "In", "In", "In", "In", "P", "P", "P", "P", "Al", "Al", "Al", "Al", "P", "P", "P", "P", "In", "In", "In", "In", "P", "P", "P", "P", "Al", "Al", "P", "Al", "Al", "P", "Ir", "P", "Ir", "Ir", "Ir", "Ir", "P", "Ir", "Ir", "Ir", "Ir", "Ir", "Ir", "Ir", "Ir", "Ir", "Ir", "Ir", "Ir", "Ir", "Ir", "Ir", "Ir", "Ir", "Ir", "Ir", "Ir", "Ir", "Ir", "Ir", "Ir", "Ir", "Ir", "Ir", "Ir", "Ir", "Ir", "Ir", "Ir", "Ir", "Ir", "Ir", "Ir"], "cartesian_positions_angstrom": [[-3.661, 6.498, -15.46], [-4.302, 11.218, -15.45], [-1.717, 8.5, -15.429], [-6.35, 9.139, -15.404], [1.027, 5.79, -15.43], [-1.008, 3.813, -15.333], [-3.415, 4.258, -14.196], [-0.635, 1.422, -14.104], [1.362, 3.412, -14.042], [-1.466, 6.156, -13.94], [-2.526, 9.471, -13.58], [-4.766, 9.531, -13.32], [-6.718, 7.701, -13.198], [-0.456, 4.207, -12.947], [1.15, 5.83, -12.647], [-0.457, 7.542, -12.275], [-4.727, 5.932, -12.248], [-2.741, 7.728, -11.931], [-2.356, 4.428, -11.788], [2.948, 3.864, -11.778], [-5.158, 8.128, -11.479], [-2.063, 2.463, -9.993], [-1.994, 9.478, -9.888], [-5.897, 10.05, -9.771], [-2.086, 5.989, -9.708], [-0.032, 2.011, -8.43], [0.043, 6.063, -8.3], [-3.902, 9.999, -8.244], [-4.104, 5.974, -8.188], [0.036, 4.016, -7.054], [0.012, 0.024, -7.039], [0.021, 8.0, -6.921], [-4.042, 7.999, -6.948], [-2.016, 8.006, -5.671], [-6.046, 8.045, -5.685], [2.022, 4.009, -5.724], [-1.95, 4.006, -5.693], [-2.006, 6.018, -4.14], [-2.006, 10.03, -4.14], [2.006, 2.006, -4.14], [2.006, 6.018, -4.14], [0.0, 6.018, -2.588], [-4.012, 6.018, -2.588], [-4.012, 10.03, -2.588], [0.0, 2.006, -2.588], [0.0, 8.024, -1.294], [-4.012, 8.024, -1.294], [0.0, 0.0, -1.294], [0.0, 4.012, -1.294], [-2.006, 8.024, 0.0], [-6.018, 8.024, 0.0], [2.006, 4.012, 0.0], [-2.006, 4.012, 0.0], [-2.006, 6.018, 1.552], [-2.006, 10.03, 1.552], [2.006, 2.006, 1.552], [2.006, 6.018, 1.552], [0.0, 6.018, 3.104], [-4.012, 6.018, 3.104], [-4.012, 10.03, 3.104], [0.0, 2.006, 3.104], [0.0, 8.024, 4.398], [-4.012, 8.024, 4.398], [0.0, 0.0, 4.398], [0.0, 4.012, 4.398], [-2.012, 8.019, 5.763], [-6.006, 7.997, 5.696], [2.01, 3.932, 5.692], [-2.016, 4.109, 5.633], [-1.969, 2.056, 7.03], [-2.161, 5.99, 7.345], [-6.002, 6.044, 7.327], [-6.034, 9.936, 7.318], [0.061, 6.114, 8.544], [-0.123, 1.965, 8.705], [-4.011, 10.205, 8.833], [-4.07, 5.899, 9.023], [3.071, 4.049, 9.976], [0.012, 7.863, 10.126], [0.939, 5.28, 10.381], [-0.197, 2.786, 10.885], [-3.79, 9.349, 11.022], [-6.027, 8.298, 11.099], [-4.218, 6.833, 11.202], [-1.909, 6.856, 11.34], [-2.561, 2.931, 11.966], [-0.634, 5.02, 12.059], [2.109, 2.397, 12.044], [0.058, 0.358, 12.188], [-1.505, 9.506, 12.552], [-2.941, 5.38, 13.368], [-5.497, 8.095, 13.42], [-0.966, 7.415, 13.401], [-3.56, 10.03, 13.461], [1.687, 4.668, 13.491], [-0.252, 2.712, 13.478], [-2.589, 3.053, 14.781], [-0.635, 5.008, 14.848], [2.083, 2.366, 14.815], [-5.244, 5.774, 14.833], [-3.273, 7.706, 14.834], [0.039, 0.35, 14.858], [1.712, 4.713, 16.141], [-3.612, 10.042, 16.2], [-0.92, 7.406, 16.186], [-0.26, 2.695, 16.188], [-5.621, 8.051, 16.198], [-2.951, 5.354, 16.123], [2.083, 2.364, 17.522], [-3.272, 7.697, 17.49], [-0.62, 5.062, 17.528], [0.061, 0.359, 17.503], [-5.286, 5.721, 17.549], [-2.596, 3.038, 17.51], [-5.614, 8.068, 18.837], [-2.945, 5.352, 18.874], [-0.28, 2.705, 18.857], [-3.641, 10.064, 18.873], [-0.927, 7.415, 18.87], [1.732, 4.704, 18.822], [-5.292, 5.754, 20.217], [-2.606, 2.989, 20.192], [0.057, 0.322, 20.177], [-3.276, 7.704, 20.148], [-0.583, 5.08, 20.198], [2.078, 2.368, 20.222]]}}, {"contact_face": "(111)", "contact_strains_percent": [2.2, -1.6], "area_angstrom2": 96.6, "formula": "Al24In24Ir92P50", "electron_barrier_eV": 1.08, "hole_barrier_eV": 1.15, "interface_energy_J_per_m2": 0.88, "k_mesh": [4, 2, 1], "largest_force_eV_per_angstrom": 0.111, "relaxation_settled": true, "thickest_mixed_layer_angstrom": 0.8, "contact_atoms": 92, "contact_atoms_over_3.6_angstrom_from_the_semiconductors": 60, "structure_from_the_learned_potential": {"lattice_angstrom": [[-8.024, 0.0, 0.0], [-4.012, -12.035, 0.0], [-0.523, -4.662, 36.304]], "species": ["Ir", "Ir", "Ir", "Ir", "Ir", "Ir", "Ir", "Ir", "Ir", "Ir", "Ir", "Ir", "Ir", "Ir", "Ir", "Ir", "Ir", "Ir", "Ir", "Ir", "Ir", "Ir", "Ir", "Ir", "Ir", "Ir", "Ir", "Ir", "Ir", "Ir", "P", "P", "P", "P", "P", "Ir", "In", "In", "In", "In", "In", "In", "P", "P", "P", "P", "P", "P", "Al", "Al", "Al", "Al", "Al", "Al", "P", "P", "P", "P", "P", "P", "In", "In", "In", "In", "In", "In", "P", "P", "P", "P", "P", "P", "Al", "Al", "Al", "Al", "Al", "Al", "P", "P", "P", "P", "P", "P", "In", "In", "In", "In", "In", "In", "P", "P", "P", "P", "P", "P", "Al", "Al", "Al", "Al", "Al", "Al", "P", "P", "P", "P", "P", "P", "In", "In", "In", "In", "In", "In", "P", "P", "P", "P", "P", "P", "Ir", "Al", "Al", "Al", "Al", "Al", "Al", "P", "P", "P", "Ir", "Ir", "Ir", "Ir", "Ir", "Ir", "Ir", "Ir", "Ir", "Ir", "Ir", "Ir", "Ir", "Ir", "Ir", "Ir", "Ir", "Ir", "Ir", "Ir", "Ir", "Ir", "Ir", "Ir", "Ir", "Ir", "Ir", "Ir", "Ir", "Ir", "Ir", "Ir", "Ir", "Ir", "Ir", "Ir", "Ir", "Ir", "Ir", "Ir", "Ir", "Ir", "Ir", "Ir", "Ir", "Ir", "Ir", "Ir", "Ir", "Ir", "Ir", "Ir", "Ir", "Ir", "Ir", "Ir", "Ir", "Ir", "Ir", "Ir"], "cartesian_positions_angstrom": [[-8.164, -0.806, -15.076], [-2.818, -0.803, -15.066], [-6.807, -3.258, -15.078], [-2.833, -5.614, -15.069], [-4.159, -8.03, -15.041], [-8.17, -10.491, -15.075], [-9.509, -8.044, -15.034], [-1.484, -3.223, -15.042], [-5.51, -10.425, -15.05], [-10.839, -10.437, -15.035], [-5.509, -5.645, -15.048], [-5.472, -0.822, -15.045], [-4.167, -3.22, -15.04], [-6.819, -8.04, -15.014], [-8.162, -5.617, -14.994], [-6.797, -1.628, -12.913], [-4.159, -11.215, -12.858], [-8.163, -8.884, -12.85], [-4.145, -6.389, -12.828], [-2.823, -4.042, -12.827], [-1.444, -1.605, -12.828], [-5.466, -4.073, -12.822], [-9.504, -6.411, -12.795], [-8.129, -4.019, -12.773], [-6.832, -11.148, -12.774], [-4.174, -1.644, -12.767], [-9.518, -11.242, -12.701], [-10.791, -8.869, -12.695], [-5.496, -8.859, -12.674], [-6.814, -6.406, -12.598], [-2.802, -0.732, -11.22], [-4.086, -7.896, -11.146], [-8.271, -7.426, -11.141], [-7.118, -0.144, -11.11], [-1.528, -3.978, -10.972], [-7.984, -2.254, -10.592], [-5.301, -2.661, -10.479], [-6.051, -10.012, -10.24], [-5.97, -5.549, -10.191], [-9.978, -9.95, -10.162], [-9.914, -6.01, -9.489], [-2.032, -1.857, -8.942], [-8.004, -9.984, -8.489], [-4.046, -10.05, -8.493], [-4.112, -6.008, -8.32], [-7.682, -2.025, -8.209], [-7.746, -5.944, -8.199], [-4.336, -2.058, -8.157], [-4.034, -8.084, -7.088], [-12.014, -11.969, -7.065], [-7.958, -8.022, -7.049], [-8.107, -11.932, -7.038], [-4.043, -4.076, -6.912], [-7.959, -4.002, -6.913], [-10.016, -8.027, -5.773], [-1.993, -4.014, -5.694], [-5.988, -8.053, -5.702], [-6.001, -4.023, -5.604], [-10.061, -11.995, -5.687], [-6.042, -12.029, -5.768], [-10.03, -10.03, -4.14], [-2.006, -6.018, -4.14], [-6.018, -10.03, -4.14], [-6.018, -6.018, -4.14], [-6.018, -2.006, -4.14], [-2.006, -2.006, -4.14], [-8.024, -10.03, -2.588], [-8.024, -6.018, -2.588], [-4.012, -10.03, -2.588], [-4.012, -6.018, -2.588], [-4.012, -2.006, -2.588], [-8.024, -2.006, -2.588], [-8.024, -8.024, -1.294], [-8.024, -4.012, -1.294], [-4.012, -8.024, -1.294], [-4.012, -4.012, -1.294], [-8.024, -12.035, -1.294], [0.0, 0.0, -1.294], [-10.03, -8.024, 0.0], [-2.006, -4.012, 0.0], [-6.018, -8.024, 0.0], [-6.018, -4.012, 0.0], [-10.03, -12.035, 0.0], [-6.018, -12.035, 0.0], [-10.03, -10.03, 1.552], [-2.006, -6.018, 1.552], [-6.018, -10.03, 1.552], [-6.018, -6.018, 1.552], [-6.018, -2.006, 1.552], [-2.006, -2.006, 1.552], [-8.024, -10.03, 3.104], [-8.024, -6.018, 3.104], [-4.012, -10.03, 3.104], [-4.012, -6.018, 3.104], [-4.012, -2.006, 3.104], [-8.024, -2.006, 3.104], [-8.024, -8.024, 4.398], [-8.024, -4.012, 4.398], [-4.012, -8.024, 4.398], [-4.012, -4.012, 4.398], [-8.024, -12.035, 4.398], [0.0, 0.0, 4.398], [-10.029, -8.057, 5.652], [-2.005, -4.066, 5.686], [-6.019, -8.022, 5.705], [-6.018, -3.907, 5.678], [-10.029, -12.132, 5.727], [-6.018, -11.989, 5.717], [-10.023, -10.071, 7.157], [-6.02, -5.922, 7.156], [-1.999, -2.022, 7.179], [-10.034, -6.111, 7.245], [-5.993, -9.991, 7.312], [-6.02, -2.028, 7.448], [-7.986, -6.036, 8.699], [-4.057, -6.047, 8.701], [-3.878, -2.096, 8.876], [-8.153, -2.071, 8.889], [-3.794, -9.967, 9.076], [-8.312, -9.988, 9.136], [-6.056, -10.035, 9.973], [-8.464, -4.185, 10.162], [-3.572, -4.2, 10.162], [-0.443, -0.13, 10.246], [-3.533, -0.197, 10.268], [-4.588, -7.813, 10.279], [-7.44, -7.786, 10.283], [-10.0, -10.99, 10.657], [-6.017, -3.701, 10.751], [-10.03, -7.861, 10.759], [-2.007, -4.55, 12.068], [-6.012, -11.848, 12.21], [-6.017, -7.047, 12.325], [-10.033, -9.483, 12.378], [-4.704, -9.484, 12.378], [-3.369, -7.0, 12.383], [-8.668, -6.999, 12.383], [-7.336, -9.484, 12.387], [-7.368, -4.643, 12.396], [-4.668, -4.642, 12.398], [-8.71, -11.902, 12.416], [-11.348, -11.901, 12.419], [-3.33, -2.21, 12.422], [-8.703, -2.209, 12.419], [-6.017, -2.209, 12.443], [-8.715, -5.437, 14.616], [-3.314, -5.434, 14.611], [-4.678, -7.855, 14.596], [-7.355, -7.852, 14.595], [-2.002, -3.051, 14.608], [-8.689, -10.24, 14.629], [-11.37, -10.238, 14.634], [-0.687, -0.619, 14.623], [-3.321, -0.618, 14.624], [-6.016, -5.474, 14.612], [-4.675, -3.021, 14.629], [-7.362, -3.024, 14.628], [-6.02, -10.275, 14.641], [-10.031, -7.819, 14.663], [-6.016, -0.603, 14.692], [-8.687, -8.652, 16.817], [-3.341, -8.651, 16.836], [-10.03, -11.05, 16.869], [-6.016, -8.657, 16.821], [-4.684, -11.074, 16.816], [-7.36, -1.439, 16.828], [-7.348, -11.077, 16.826], [-1.998, -1.444, 16.851], [-8.693, -3.837, 16.826], [-4.672, -1.437, 16.824], [-3.335, -3.828, 16.81], [-10.026, -6.232, 16.873], [-6.018, -3.845, 16.795], [-4.671, -6.253, 16.806], [-7.358, -6.248, 16.812], [-10.022, -9.478, 19.055], [-4.687, -9.47, 19.034], [-11.364, -11.884, 19.074], [-7.365, -9.493, 19.049], [-6.02, -11.883, 19.067], [-8.685, -2.251, 19.086], [-8.688, -11.886, 19.065], [-3.356, -2.25, 19.046], [-2.001, -4.657, 19.061], [-6.021, -2.248, 19.056], [-4.677, -4.664, 19.008], [-3.344, -7.072, 19.084], [-7.345, -4.66, 19.045], [-6.014, -7.053, 19.011], [-8.686, -7.079, 19.078]]}, "structure_relaxed_in_r2scan": {"lattice_angstrom": [[-8.024, 0.0, 0.0], [-4.012, -12.035, 0.0], [-0.531, -4.687, 36.297]], "species": ["Ir", "Ir", "Ir", "Ir", "Ir", "Ir", "Ir", "Ir", "Ir", "Ir", "Ir", "Ir", "Ir", "Ir", "Ir", "Ir", "Ir", "Ir", "Ir", "Ir", "Ir", "Ir", "Ir", "Ir", "Ir", "Ir", "Ir", "Ir", "Ir", "Ir", "P", "P", "P", "P", "P", "Ir", "In", "In", "In", "In", "In", "In", "P", "P", "P", "P", "P", "P", "Al", "Al", "Al", "Al", "Al", "Al", "P", "P", "P", "P", "P", "P", "In", "In", "In", "In", "In", "In", "P", "P", "P", "P", "P", "P", "Al", "Al", "Al", "Al", "Al", "Al", "P", "P", "P", "P", "P", "P", "In", "In", "In", "In", "In", "In", "P", "P", "P", "P", "P", "P", "Al", "Al", "Al", "Al", "Al", "Al", "P", "P", "P", "P", "P", "P", "In", "In", "In", "In", "In", "In", "P", "P", "P", "P", "P", "P", "Ir", "Al", "Al", "Al", "Al", "Al", "Al", "P", "P", "P", "Ir", "Ir", "Ir", "Ir", "Ir", "Ir", "Ir", "Ir", "Ir", "Ir", "Ir", "Ir", "Ir", "Ir", "Ir", "Ir", "Ir", "Ir", "Ir", "Ir", "Ir", "Ir", "Ir", "Ir", "Ir", "Ir", "Ir", "Ir", "Ir", "Ir", "Ir", "Ir", "Ir", "Ir", "Ir", "Ir", "Ir", "Ir", "Ir", "Ir", "Ir", "Ir", "Ir", "Ir", "Ir", "Ir", "Ir", "Ir", "Ir", "Ir", "Ir", "Ir", "Ir", "Ir", "Ir", "Ir", "Ir", "Ir", "Ir", "Ir"], "cartesian_positions_angstrom": [[-8.167, -0.795, -15.056], [-2.82, -0.793, -15.046], [-6.81, -3.232, -15.045], [-2.831, -5.608, -15.024], [-4.157, -8.021, -15.019], [-8.171, -10.469, -15.048], [-9.507, -8.027, -15.017], [-1.485, -3.214, -15.037], [-5.506, -10.42, -15.033], [-10.846, -10.428, -15.02], [-5.499, -5.634, -15.021], [-5.479, -0.808, -15.03], [-4.161, -3.213, -15.018], [-6.826, -8.032, -15.016], [-8.166, -5.608, -14.975], [-6.815, -1.624, -12.888], [-4.173, -11.233, -12.837], [-8.186, -8.882, -12.843], [-4.158, -6.403, -12.782], [-2.828, -4.027, -12.808], [-1.47, -1.604, -12.808], [-5.482, -4.068, -12.757], [-9.528, -6.422, -12.723], [-8.152, -4.007, -12.78], [-6.847, -11.172, -12.74], [-4.176, -1.641, -12.778], [-9.54, -11.243, -12.68], [-10.828, -8.852, -12.7], [-5.499, -8.862, -12.714], [-6.843, -6.425, -12.672], [-2.839, -0.74, -11.173], [-4.126, -7.92, -11.09], [-8.201, -7.454, -11.117], [-7.133, -0.132, -11.073], [-1.527, -3.994, -10.941], [-8.019, -2.249, -10.582], [-5.324, -2.607, -10.46], [-6.007, -10.035, -10.241], [-5.912, -5.566, -10.254], [-9.956, -9.931, -10.169], [-9.886, -6.028, -9.492], [-2.045, -1.875, -8.908], [-7.982, -9.991, -8.494], [-4.013, -10.046, -8.494], [-4.096, -6.012, -8.343], [-7.687, -2.035, -8.204], [-7.711, -5.953, -8.231], [-4.35, -2.066, -8.133], [-4.033, -8.082, -7.086], [-12.006, -11.976, -7.069], [-7.953, -8.024, -7.056], [-8.096, -11.927, -7.028], [-4.044, -4.095, -6.911], [-7.965, -4.018, -6.922], [-10.013, -8.024, -5.768], [-1.996, -4.018, -5.691], [-5.988, -8.047, -5.699], [-6.006, -4.023, -5.604], [-10.056, -12.0, -5.684], [-6.032, -12.026, -5.756], [-10.03, -10.03, -4.14], [-2.006, -6.018, -4.14], [-6.018, -10.03, -4.14], [-6.018, -6.018, -4.14], [-6.018, -2.006, -4.14], [-2.006, -2.006, -4.14], [-8.024, -10.03, -2.588], [-8.024, -6.018, -2.588], [-4.012, -10.03, -2.588], [-4.012, -6.018, -2.588], [-4.012, -2.006, -2.588], [-8.024, -2.006, -2.588], [-8.024, -8.024, -1.294], [-8.024, -4.012, -1.294], [-4.012, -8.024, -1.294], [-4.012, -4.012, -1.294], [-8.024, -12.035, -1.294], [0.0, 0.0, -1.294], [-10.03, -8.024, 0.0], [-2.006, -4.012, 0.0], [-6.018, -8.024, 0.0], [-6.018, -4.012, 0.0], [-10.03, -12.035, 0.0], [-6.018, -12.035, 0.0], [-10.03, -10.03, 1.552], [-2.006, -6.018, 1.552], [-6.018, -10.03, 1.552], [-6.018, -6.018, 1.552], [-6.018, -2.006, 1.552], [-2.006, -2.006, 1.552], [-8.024, -10.03, 3.104], [-8.024, -6.018, 3.104], [-4.012, -10.03, 3.104], [-4.012, -6.018, 3.104], [-4.012, -2.006, 3.104], [-8.024, -2.006, 3.104], [-8.024, -8.024, 4.398], [-8.024, -4.012, 4.398], [-4.012, -8.024, 4.398], [-4.012, -4.012, 4.398], [-8.024, -12.035, 4.398], [0.0, 0.0, 4.398], [-10.029, -8.052, 5.657], [-2.004, -4.071, 5.688], [-6.025, -8.008, 5.716], [-6.018, -3.904, 5.675], [-10.032, -12.116, 5.731], [-6.022, -12.011, 5.713], [-10.025, -10.057, 7.17], [-6.017, -5.902, 7.166], [-1.988, -2.037, 7.185], [-10.037, -6.113, 7.255], [-5.951, -10.011, 7.275], [-6.029, -2.021, 7.43], [-7.988, -5.995, 8.711], [-4.059, -6.045, 8.72], [-3.888, -2.124, 8.855], [-8.142, -2.04, 8.9], [-3.909, -9.938, 8.992], [-8.333, -9.94, 9.152], [-6.147, -10.08, 9.996], [-8.464, -4.15, 10.174], [-3.561, -4.2, 10.164], [-0.418, -0.062, 10.22], [-3.465, -0.314, 10.327], [-4.566, -7.826, 10.282], [-7.448, -7.738, 10.291], [-9.905, -10.963, 10.69], [-6.008, -3.674, 10.752], [-10.018, -7.798, 10.755], [-1.996, -4.52, 12.093], [-5.984, -11.833, 12.288], [-6.004, -7.036, 12.326], [-10.029, -9.443, 12.389], [-4.705, -9.456, 12.386], [-3.347, -6.986, 12.427], [-8.663, -6.982, 12.42], [-7.316, -9.449, 12.438], [-7.35, -4.599, 12.415], [-4.658, -4.6, 12.409], [-8.679, -11.874, 12.429], [-11.332, -11.873, 12.4], [-3.308, -2.191, 12.429], [-8.692, -2.187, 12.434], [-6.002, -2.194, 12.463], [-8.699, -5.435, 14.636], [-3.317, -5.432, 14.635], [-4.673, -7.849, 14.615], [-7.353, -7.852, 14.623], [-1.997, -3.043, 14.629], [-8.682, -10.234, 14.646], [-11.369, -10.233, 14.639], [-0.658, -0.616, 14.628], [-3.314, -0.625, 14.633], [-6.01, -5.47, 14.613], [-4.663, -3.018, 14.645], [-7.358, -3.022, 14.645], [-6.016, -10.264, 14.649], [-10.029, -7.824, 14.673], [-6.002, -0.601, 14.692], [-8.688, -8.65, 16.848], [-3.344, -8.654, 16.855], [-10.033, -11.052, 16.867], [-6.016, -8.661, 16.862], [-4.682, -11.078, 16.839], [-7.357, -1.445, 16.848], [-7.352, -11.077, 16.843], [-1.994, -1.443, 16.867], [-8.692, -3.834, 16.845], [-4.67, -1.445, 16.838], [-3.331, -3.829, 16.833], [-10.028, -6.237, 16.878], [-6.014, -3.842, 16.825], [-4.678, -6.261, 16.828], [-7.356, -6.253, 16.832], [-10.027, -9.486, 19.061], [-4.685, -9.483, 19.056], [-11.368, -11.888, 19.086], [-7.366, -9.494, 19.076], [-6.023, -11.888, 19.072], [-8.688, -2.256, 19.09], [-8.692, -11.892, 19.07], [-3.36, -2.255, 19.063], [-2.002, -4.667, 19.068], [-6.021, -2.248, 19.073], [-4.678, -4.677, 19.021], [-3.351, -7.085, 19.082], [-7.347, -4.664, 19.052], [-6.022, -7.058, 19.032], [-8.695, -7.081, 19.076]]}}], "notes_on_the_results": {"notes": ["in cells 1, 2 and 3 the two interfaces together are rich in the semiconductor's anions, as the search could choose among a face's endings and add atoms; a real contact with fewer to draw on could have another barrier", "in 2 of its 4 cells the two crystals have mixed, so the interface isn't abrupt: the barrier there is that of the mixed layer found, and not of the contact's own crystal and face, and the interface energy includes the heat of that reaction, as far as this thin cell and short search let it go", "the search could add or remove atoms at the chemical potentials given, as if from a reservoir, and the interface energy includes what that gained; had the two crystals been their only source, with pure elements left over or the alloy's proportions shifted, the same cells would give 0.79 J/m², or less if those elements reacted in turn", "along (001) this ordered alloy is a stack of pure planes, and the search tried only three of each face's four endings, so which parent compound's layer meets the contact, and a surplus of up to a plane, may come from that limit or from only a slight preference"]}, "run_times": ["structure search with the learned potential PET-MAD, 7 runs (124 to 190 atoms): 434 to 859 s each on 16 vCPUs (AMD EPYC, Intel Xeon).", "r²SCAN relaxation in our DFT code, 4 runs (126 to 190 atoms): 142 to 560 s each on 16 vCPUs (AMD EPYC, Intel Xeon).", "r²SCAN single point in our DFT code (127 atoms): 631 s on 16 vCPUs (AMD EPYC).", "r²SCAN single point in our DFT code, 3 runs (126 to 190 atoms): 148 to 351 s each on 16 vCPUs (AMD EPYC)."]}